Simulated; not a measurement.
{"formula": "As5Te7I", "space_group": "Cm", "property": "surface energy and band edges", "of": {"face": "(1 0 -1)", "terminations": ["Te (out of AsTe), with As (out of AsTe) at 1.72 Å and I at 3.25 Å beneath it as cut", "Te, with Te at 0.48 Å, Te (out of AsTe) at 0.89 Å, As at 1.59 Å, As at 1.79 Å, As at 2.31 Å, As (out of AsTe) at 2.62 Å and Te at 3.29 Å beneath it as cut"]}, "method": {"name": "r²SCAN+rVV10 on a slab", "program": "dft"}, "notes": ["The cut isn't flat, but goes round some atoms.", "The cut breaks no bond between nearest neighbours.", "The slab's two sides differ, so its energy and stress are their means, and any pair of numbers is in the order of the terminations.", "The slab is bare and stoichiometric. A learned potential (PET-OMat) chose its cut.", "The values leave out spin–orbit coupling."], "caution": "Some of these results are doubtful; see the notes after them.", "structure": {"cell": {"a": 14.602, "b": 3.984, "c": 14.404, "beta": 109.48}, "sites": [["As", "2a", 0, 0, 0], ["As", "2a", 0.0383, 0, 0.6251], ["As", "2a", 0.302, 0, 0.7435], ["As", "2a", 0.3541, 0, 0.4149], ["As", "2a", 0.6852, 0, 0.2019], ["Te", "2a", 0.1586, 0, 0.3325], ["Te", "2a", 0.1926, 0, 0.0582], ["Te", "2a", 0.4688, 0, 0.1126], ["Te", "2a", 0.5749, 0, 0.5161], ["Te", "2a", 0.7642, 0, 0.8511], ["Te", "2a", 0.8462, 0, 0.5616], ["Te", "2a", 0.8826, 0, 0.2886], ["I", "2a", 0.4969, 0, 0.8095]], "relaxed_in": "r²SCAN+rVV10", "starting_structure": "a calculated one from the Materials Project", "slab": {"atoms": 39, "thickness_A": 17.8, "surface_cell": {"a": 3.98, "b": 16.75, "gamma": 90.0}}}, "values": {"mean_surface_energy_J_per_m2": null, "ionisation_energy_eV": null, "electron_affinity_eV": null}, "ground_state": {"method": "r²SCAN+rVV10", "program": "dft", "energy_above_hull_meV_per_atom": 29, "magnetic_order": "none"}, "notes_on_the_results": {"notes": ["As cut, the slab has an electric field inside, from a polar cut or from charge that passes between its sides, and it wasn't relaxed. Another termination of this face needn't have one. Such a field tilts a slab's levels, and makes its energy depend on its thickness. So its figures are unreliable, and none is given as a value.", "The remaining notes are on the crystal's structure and ground state.", "Another structure of this formula, one from the Materials Project in space group Cm too but with its atoms arranged differently, lies 16 meV per atom below the crystal.", "In r²SCAN+rVV10, a gap as narrow as this crystal's is often half the real one, or less."], "on_the_method": {"known_error": "None applies, since it gives no value."}}, "run_times": {"this_property": ["The learned potential PET-OMat, first guess at the structure, which DFT may not use (13 atoms): 8 s on 4 vCPUs (AMD EPYC).", "The learned potential PET-OMat, screening and relaxations of candidate slabs, 5 runs (at most 128 atoms): from 30 s (1 face) to 4.2 min (18 faces) on 16 vCPUs, summing to 8.3 min.", "r²SCAN+rVV10 single point, 24 runs: from 10 s (26 atoms, 10 k-points, cell with vacuum) to 3.3 min (65 atoms, 28 k-points, cell with vacuum) on 16 vCPUs, summing to 22 min.", "r²SCAN+rVV10 single point (26 atoms, 5 k-points, cell with vacuum): 25 s on 4 vCPUs (AMD EPYC).", "r²SCAN+rVV10 relaxation in a fixed cell, 4 runs (12 k-points, cell with vacuum): from 40 s (26 atoms, 5 steps) to 2.1 min (39 atoms, 8 steps) on 16 vCPUs (AMD EPYC), summing to 4.9 min.", "r²SCAN+rVV10 single point with band energies, 2 runs (39 atoms, cell with vacuum): 1.7 min (16 k-points, bands at 21 k-points) and 1.8 min (24 k-points, bands at 24 k-points) on 16 vCPUs (AMD EPYC).", "r²SCAN+rVV10 single point with band energies, 2 runs (13 atoms, bands at 1 k-point): 22 s (48 k-points) and 25 s (54 k-points) on 4 vCPUs (Intel Xeon).", "HSE06 single point with band energies (13 atoms, 48 k-points, bands at 6 k-points): 39 s on 32 vCPUs (AMD EPYC).", "HSE06 single point, 2 runs (26 atoms, cell with vacuum): 62 s (5 k-points) and 2.2 min (10 k-points) on 16 vCPUs (AMD EPYC).", "Together these used 12 vCPU-hours.", "These runs were for 7 cuts of its faces together."]}}